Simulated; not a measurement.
{"formula": "Sr2MgMoO6", "space_group": "I4/m", "property": "point defect", "of": {"defect": "Mg on Sr's site"}, "method": {"name": "HSE06 supercell at one k-point, with the atoms held where r²SCAN left them after a search in PBEsol, and corrected for its size", "program": "VASP 6.6.1, with our DFT code for the band gap and the permittivities, and pydefect 0.10.1 for the correction"}, "notes": ["Charges from +2 to −2 were calculated, in a supercell of 60 atoms whose images lie 9.6 Å apart. There, at one mean-value k-point, away from Γ, VASP relaxed 19 defect structures with PBEsol, and then, with r²SCAN, the best at each charge that the defect held. A relaxation stops, often at its first step in the second functional, once it is predicted to gain under 4 meV more in the first or 8 meV in the second, and that gain is counted. One that runs out of steps may have up to 50 meV left. The size correction (after Kumagai and Oba) uses a static permittivity of 21 to 25 by axis.", "An electron that might trap itself beside it wasn't sought. This Mg has no valence electron left to give once the defect's charge is 0, so at +2 the further holes are on the host's atoms. Only the nearest neighbours are listed, so longer bonds may be left out.", "The remaining notes are on the crystal's structure and ground state.", "A measured crystal that otherwise matches it is reported with a distortion to a lower symmetry, which the calculated one lacks.", "The gap in r²SCAN is typically 20 to 30% too narrow, by our tests."], "caution": "Some of these results are doubtful; see the notes after them.", "values": {"host_band_gap_eV": 3.54, "stable_charges": [2, 0], "transition_levels": [{"charges": "+2/0", "above_valence_band_eV": 0.92, "below_conduction_band_eV": 2.63}]}, "structure": {"cell": {"a": 5.559, "c": 7.959}, "sites": [["Sr", "4d", 0, 0.5, 0.25], ["Mg", "2a", 0, 0, 0], ["Mo", "2b", 0, 0, 0.5], ["O", "4e", 0, 0, 0.259], ["O", "8h", 0.2239, 0.2946, 0]], "relaxed_in": "r²SCAN", "starting_structure": "a measured one from the Crystallography Open Database"}, "ground_state": {"method": "r²SCAN", "program": "our DFT code", "energy_above_hull_meV_per_atom": 0, "magnetic_order": "none"}, "notes_on_the_results": {"notes": ["VASP then ran HSE06 on four of the defect's structures and on the perfect cell, with the atoms held. Those are the states that were stable in r²SCAN or might become so, and the hybrid hasn't tested any other charge. The valence-band top is the perfect cell's highest level, moved by r²SCAN's step from its k-point to the true top, and the gap of 3.5 eV is HSE06's by our DFT code.", "As the Fermi level rises through the gap, the defect's charge goes from +2 to 0. (+2/0) lies 0.92 eV above the valence-band top and 2.63 eV below the conduction-band bottom. It takes more than one electron at once (negative U), and there the charge +1 lies 0.47 eV higher. No negative state was found to be stable in the gap.", "Counting from the valence-band top, the study from r²SCAN's energies, in the same gap, has (+2/0) at 0.79 eV.", "At a charge of 0, it has 6 O at 2.07 to 2.70 Å, where Sr had 12 O at 2.61 to 3.00 Å (of which 6 O are now 3.31 to 3.55 Å away), and lies 0.8 Å off the site. At a charge of +2, it has 8 O at 2.08 to 2.93 Å, where Sr had 12 O at 2.61 to 3.00 Å (of which 4 O are now 3.24 to 3.46 Å away), and lies 0.6 Å off the site, and one O atom has moved 1.5 Å off its site, and two O have formed a bond of 1.50 Å.", "In the study in r²SCAN, but for the move of the valence-band top to HSE06's, the last hole at a charge of +2 is bound hardly more deeply, if at all, than one that traps itself in the perfect crystal, which gains 0.55 eV with its self-interaction avoided. So it may belong or pass to the host, and that charge may not be stable. In such a compound of Mo, HSE06's gap may be too wide as well as too narrow, and the levels' depths err with it.", "The remaining notes are on the crystal's structure and ground state.", "The crystal's relaxation began in space group P-1 with 10 atoms in the primitive cell, and ended within 0.03 Å of the higher symmetry of space group I4/m."], "on_the_method": {"known_error": "This sort of defect wasn't checked systematically, but donors' levels deeper than 0.1 eV were 0.3 eV from measured ones on average, and anion vacancies' 0.5 eV."}}, "run_times": {"this_property": ["Our DFT code, r²SCAN single point (10 atoms, 4×4×4 k-mesh): 7 s on 4 vCPUs (AMD EPYC).", "Our DFT code, r²SCAN single point (10 atoms, 7×7×7 k-mesh): 10 s on 16 vCPUs (AMD EPYC).", "Our DFT code, HSE06 single point with band energies (10 atoms, 4×4×4 k-mesh, bands at 1 k-point): 35 s on 16 vCPUs (AMD EPYC).", "Our DFT code, r²SCAN single point with band energies (10 atoms, 210 k-points, bands at 4 k-points): 16 s on 4 vCPUs (AMD EPYC).", "Our DFT code, r²SCAN DFPT Γ-point phonons, permittivity and Born charges with their ground state (10 atoms, 5×5×5 k-mesh, further k-points of its own for the field's response): 34 s on 16 vCPUs (AMD EPYC).", "pydefect, finite-size charge corrections, 34 runs: 2 to 4 s each on 4 vCPUs (AMD EPYC), summing to 94 s.", "Its runs, timed or not, include those on the perfect crystal, and the semilocal search for the defect's structures."]}}